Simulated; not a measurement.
{"formula": "Eu2Os2Si2B", "space_group": "C2/m", "property": "relaxed structure and formation energy", "method": {"name": "r²SCAN", "program": "dft", "known_error": "On alloys and other crystals with few anions or none in our tests, it missed measured formation enthalpies by 0.05 eV per atom and volumes by 1.5% on average. Its competing phases and elements may have used any of our builds. Put on one zero, their energies agreed within 0.13 meV per atom in nine of ten, but about one magnetic run in fifty ended in another state."}, "notes": ["A learned potential took the relaxation's first steps, and DFT finished it. No distortion of lower symmetry was looked for, except any that an order of spins or orbitals brings, so the crystal may be unstable against one.", "The values with spin–orbit coupling rest on a further run, with no atom moved and the spins started along c. All the others leave it out.", "The hull is built from a list of measured and predicted phases of these elements, in the same method. Most of those were relaxed by a learned potential and then loosely by DFT, which in a few left the potential's cell as it was.", "In our tests the cohesive energies of 22 transition metals missed by 0.4 eV per atom on average, and a compound carries its elements' errors in proportion.", "The states at the Fermi level are averaged over about 0.1 eV.", "Our list of phases has no other structure of this formula, so none was compared.", "r²SCAN puts Eu's filled 4f levels too high, which narrows the gap of a compound of divalent Eu or closes it, and its volume can be 5% too small. It also binds trivalent Eu too weakly, by about 0.6 eV for each Eu atom beyond its usual error, in our test against measurement.", "r²SCAN can choose the wrong magnetic order in a metal."], "caution": "Some of these results are doubtful; see the notes after them.", "values": {"formation_energy_eV_per_atom": -0.627, "energy_above_hull_meV_per_atom": 0, "cohesive_energy_eV_per_atom": 5.79, "band_gap_eV": 0.0, "states_at_fermi_level_per_eV_per_atom": 0.93, "unenhanced_sommerfeld_coefficient_mJ_per_K2_per_mol_of_atoms": 2.19, "density_g_per_cm3": 9.51, "volume_Å3_per_atom": 18.75, "magnetic_order": "antiferromagnetic", "kind_of_order_is_decided_in_this_method": false, "net_moment_μB_per_formula_unit": 0.0, "formation_energy_with_spin_orbit_eV_per_atom": -0.629, "band_gap_with_spin_orbit_eV": 0.0, "states_at_fermi_level_with_spin_orbit_per_eV_per_atom": 1.15, "dimensions_of_bonding": 3, "is_polar": false, "nearest_neighbours_Å": {"Os–B": 1.97, "Os–Si": 2.39, "Eu–B": 2.8}, "neighbours": {"Eu": "2 B at 2.80 Å (98° apart), 5 Si (1 at 3.14 and 4 at 3.26 Å), 6 Os at 3.26 to 3.53 Å and 3 Eu (1 at 3.69 and 2 at 3.74 Å) [1 more Si at 3.68 Å]", "Os": "1 B at 1.97 Å, 3 Si (2 at 2.39 and 1 at 2.40 Å), 2 Os at 2.98 Å and 4 Eu (1 at 3.26, 2 at 3.31 and 1 at 3.32 Å)", "Si": "3 Os (2 at 2.39 and 1 at 2.40 Å), 1 Si at 3.00 Å and 5 Eu (1 at 3.14 and 4 at 3.26 Å) [1 more Eu at 3.68 Å]", "B": "2 Os at 1.97 Å (180° apart) and 4 Eu at 2.80 Å [BOs₂Eu₄ octahedron, angles 82 to 98°]"}, "lowest_mixture_of_other_formulas": [{"formula": "EuOs2Si2", "space_group": "I4/mmm", "share_of_atoms": 0.523, "formation_energy_eV_per_atom": -0.634, "structure_is_by_analogy": true}, {"formula": "Eu2Os3B5", "space_group": "C2", "share_of_atoms": 0.255, "formation_energy_eV_per_atom": -0.469, "structure_is_from": "the Materials Project"}, {"formula": "Eu5Si3", "space_group": "I4/mcm", "share_of_atoms": 0.204, "formation_energy_eV_per_atom": -0.587, "structure_is_from": "the Materials Project"}, {"formula": "EuB6", "space_group": "Pm-3m", "share_of_atoms": 0.018, "formation_energy_eV_per_atom": -0.55, "structure_is_from": "the Materials Project"}], "energy_above_that_mixture_meV_per_atom": -46}, "structure": {"cell": {"a": 11.24, "b": 4.21, "c": 7.29, "beta": 130.44}, "sites": [["Eu", "4i", 0.4304, 0, 0.1701], ["Os", "4i", 0.2091, 0, 0.3228], ["Si", "4i", 0.1673, 0, 0.6061], ["B", "2a", 0, 0, 0]], "relaxed_in": "r²SCAN", "before_relaxation": {"source": "a guess, made by putting other elements into another crystal's structure, and relaxing or resizing it with learned potentials", "space_group": "C2/m", "cell": {"a": 11.098, "b": 4.211, "c": 7.28, "beta": 130.02}, "sites": [["Eu", "4i", 0.4302, 0, 0.1702], ["Os", "4i", 0.2094, 0, 0.3231], ["Si", "4i", 0.1634, 0, 0.6021], ["B", "2a", 0, 0, 0]]}}, "notes_on_the_results": {"notes": ["The formation energy is relative to distorted bcc Eu (antiferromagnetic in r²SCAN), hcp Os, diamond Si and α-rhombohedral B.", "The relaxed crystal is itself among the listed phases, one built by analogy with a form of Sr₂Os₂Si₂B.", "The magnetic order is undecided, since the lowest states are too close to rank with confidence.", "Spin–orbit coupling's change in the states at the Fermi level is so large that it may come from a sharp peak in the density of states, and is then unreliable."]}, "run_times": {"relaxation_and_ground_state": ["The learned potential PET-OMat, first guess at the structure, which DFT may not use (7 atoms): 12 s on 4 vCPUs (AMD EPYC).", "r²SCAN single point (7 atoms, 72 k-points, spin-polarised): 7 s on 4 vCPUs (AMD EPYC).", "r²SCAN single point, 17 runs (spin-polarised): from 5 s (7 atoms, 360 k-points, light settings) to 51 s (28 atoms, 140 k-points, light settings) on 16 vCPUs (AMD EPYC), summing to 3.5 min.", "r²SCAN relaxation, 2 runs (spin-polarised): 11 s (7 atoms, 300 k-points, 6 steps) and 22 s (14 atoms, 360 k-points, 4 steps) on 16 vCPUs (AMD EPYC).", "r²SCAN single point with band energies (14 atoms, 360 k-points, bands at 258 k-points, spin-polarised): 28 s on 16 vCPUs (AMD EPYC).", "r²SCAN single point with density of states (14 atoms, 72 k-points, 576-point k-mesh for the density of states, spin-polarised): 16 s on 16 vCPUs (AMD EPYC).", "r²SCAN+SOC single point with density of states (14 atoms, 72 k-points, 576-point k-mesh for the density of states): 51 s on 16 vCPUs (AMD EPYC).", "Together these used 91 vCPU-minutes."]}}